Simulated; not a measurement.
{"film": "amorphous In–Ga–Zn oxide (In:Ga:Zn = 1:3:6)", "defect": "one added H", "method": "Plane-wave PAW DFT in VASP 6.6.1, with the potentials In_d, Ga_d_GW, Zn, O and H, at 450 eV, in a periodic amorphous cell of about 72 metal atoms, made self-consistent at the one k-point (¼, ¼, ¼). Each run begins with a rough one in PBEsol, which in a charged cell gives a BRMIX warning, as it starts from neutral atoms. Every run is a single point at a structure that r²SCAN relaxed in our DFT code, in a cell that a learned potential had quenched. A defect's structure is a minimum from a search about one site. It needn't be the lowest there, nor its charge the stable one. The cell has one defect for about 100 O, and a uniform background cancels any charge. Its O are matched to the perfect film's by the least movement, which also names any vacant site, and a distance from the defect is from the nearest of that site and its H. r²SCAN and LAK are meta-GGAs, and HSE06 is a screened hybrid. A quadrupole coupling, as NMR sees it, is C_Q = eQV_zz/h, where V_zz is the largest principal value in size of the electric field gradient at the nucleus, with the atoms at rest and no spin. η is that tensor's asymmetry, from 0 to 1, and near 1 the sign of C_Q means little. Q is 2.85783 for ²H, −25.58 for ¹⁷O, 772 for ¹¹⁵In, 107 for ⁷¹Ga and 122 for ⁶⁷Zn, in mb (Pyykkö, Mol. Phys. 116, 1328, 2018), the last good to 8%. The cores are frozen, so their polarisation is left out. The atoms described are any H, any hydroxyl's O, the nearest metal to any H on metal and, where electrons are trapped, the nearby metal or pair of metals whose spheres gain most s electrons in r²SCAN. Beside an H, those must also match the metals that hold the electrons in our DFT code. If that leaves no O or no metal, the most changed one is added, which is that within 4 Å whose 1s level the defect moves most, up or down. In, Ga and Zn count as bonded to O within 2.65, 2.35 and 2.5 Å, and to H within 2.45, 2.2 and 2.25, and H to O within 1.3.", "film's_making": "The film is modelled by 8 cubic, periodic and stoichiometric cells of 154 atoms, with no surface and no hydrogen of their own. A learned potential cooled each from a melt, at 10 K/ps from 1,900 to 700 K, at no pressure. r²SCAN relaxed the cells to zero pressure, though a cube keeps a shear stress of about 1 GPa, and aged them: it put a vacancy (neutral, and +2) or a proton at each O, or a hydride beside each metal atom, relaxed, undid that and relaxed again, and kept any form that was over 0.04 eV lower with no O–O or metal–metal bond. A wider search can still find lower ones. A sputtered or ALD film isn't made so, and its structure may differ.", "known_errors": "Against PySCF's r²SCAN with all electrons in 11 small molecules, the gradients at In, Ga and Zn were on average 10 to 12% too small with the usual potentials, and 2 to 4% with semicore ones, which free the next s and p shells. With either they were about 4% too small at O, and 3% too large at H. In four cells of amorphous InGaZnO₄, semicore potentials raised In's by 10%, Ga's by 9% and Zn's by 4%. No value here is corrected for that. In five defects' cells with the usual potentials, a cutoff of 600 eV or four k-points moved an element's in r²SCAN by under 1% on average. No larger cell was tried, and no second code has repeated a film.", "lab_check": "Against seven measured couplings of Zn, Ga and O in crystalline oxides and hydroxides, r²SCAN's median miss was 20%, which misses our bar of 15%, LAK's 20% and HSE06's 18%. r²SCAN's were 20 to 26% too small at three Ga, 43% at the one Zn, and up to 17% too large at three O. With semicore potentials, which we tried afterwards, its median miss was 18%. We found none at In or H, or in a film.", "series": "Quadrupole couplings: added H atoms in amorphous In–Ga–Zn oxide (In:Ga:Zn = 1:3:6)", "cell": {"name": "cell 8, site 132", "atoms_with_no_defect": "In7 Ga21 Zn42 O84", "side_Å": 12.48, "film's_density_g/cm³": 5.44}, "charge": "−1", "hydrogen_is": "H on metal", "atoms_within_4_Å_of_the_defect_or_described_below,_by_their_numbers_in_this_cell,_xyz_in_Å": "H 154: 0.00 0.00 0.00; Zn 39: 1.21 -1.11 -0.04; Zn 65: -0.03 0.49 1.63; O 83: -0.42 -1.28 -2.01; O 124: 1.55 -0.76 2.00; O 88: -2.39 1.52 -0.61; O 74: -1.88 -0.24 2.21; O 112: -0.21 2.40 1.64; Zn 56: -0.99 2.77 -0.12; Zn 58: -3.02 0.22 0.66; Zn 32: 0.49 -0.03 -3.15; O 136: 2.64 1.64 0.87; O 132: 3.06 -0.88 -0.77; O 97: 1.42 -2.94 -0.93; O 115: 1.93 1.14 -2.55; Ga 13: -2.26 -1.40 -2.12; Zn 29: 3.16 1.08 -0.98; O 78: -3.32 -1.34 -0.61; O 142: 0.72 3.51 -0.87; Ga 15: 3.09 0.40 2.16; Ga 17: -0.25 -3.36 -1.76; O 129: -1.87 -3.18 1.05; Ga 22: -2.02 -2.09 2.53", "about_this_form": ["This form came from a search for H on metal, which usually isn't the lowest at this charge: in r²SCAN a hydroxyl beside a metal–metal bond is often lower.", "The film doesn't go back once this defect is undone, so its changes include a lasting rearrangement."], "nuclei": [{"nucleus": "²H of atom 154", "is": "an H on metal", "neighbours_(and_how_many_O_each_metal_has)": "Zn at 1.64 Å (3 O), Zn at 1.70 Å (3 O); nearest O at 2.42 and 2.64 Å", "C_Q_MHz": {"r²SCAN": 0.045, "LAK": 0.047, "HSE06": 0.047}, "η": {"r²SCAN": 0.96, "LAK": 0.95, "HSE06": 0.96}}, {"nucleus": "¹⁷O of atom 124", "is": "the most changed O within 4 Å", "neighbours_(and_how_many_O_each_metal_has)": "Ga at 1.94 Å (4 O), Zn at 2.00 Å (4 O), Zn at 2.05 Å (3 O), Zn at 2.10 Å (3 O)", "from_the_defect_Å": 2.64, "in_the_perfect_film": "Zn at 1.83 Å (3 O), Zn at 1.88 Å (4 O), Zn at 1.95 Å (4 O)", "moved_from_there_Å": 0.73, "in_the_perfect_film_in_r²SCAN": {"C_Q_MHz": 5.22, "η": 0.28}, "C_Q_MHz": {"r²SCAN": -2.37, "LAK": -2.24, "HSE06": -2.47}, "η": {"r²SCAN": 0.91, "LAK": 0.93, "HSE06": 0.89}}, {"nucleus": "⁶⁷Zn of atom 39", "is": "the nearest metal to an H on metal", "neighbours": "O at 2.00, 2.04 and 2.10 Å; H at 1.64 Å; nearest metal Zn at 2.62 Å", "from_the_defect_Å": 1.64, "in_the_perfect_film": "O at 1.88, 1.97, 2.05 and 2.06 Å; nearest metal Zn at 2.75 Å", "moved_from_there_Å": 0.33, "in_the_perfect_film_in_r²SCAN": {"C_Q_MHz": 24.1, "η": 0.91}, "C_Q_MHz": {"r²SCAN": -25.3, "LAK": -25.9, "HSE06": -26.4}, "η": {"r²SCAN": 0.76, "LAK": 0.75, "HSE06": 0.71}}], "other_atoms_within_4_Å": {"columns": "the atom (and its neighbours), its distance from the defect in Å, C_Q in MHz in the perfect film in r²SCAN, the same here in r²SCAN, LAK and HSE06, and η here in r²SCAN", "rows": ["Zn 65 (3 O and 1 H, was 3 O) 1.70 49.7 -19.7 -19.9 -20.6 0.23", "O 83 (Ga2Zn, was GaZn2) 2.42 5.34 4.96 4.77 5.08 0.20", "O 88 (GaZn2) 2.89 4.21 4.48 4.11 4.68 0.58", "O 74 (GaZn3) 2.91 2.39 1.87 1.79 1.93 0.83", "O 112 (InZn2) 2.92 5.72 4.48 4.22 4.64 0.15", "Zn 56 (4 O) 2.95 25.9 25.0 25.4 25.5 0.45", "Zn 58 (4 O) 3.10 16.0 15.4 15.8 15.8 0.37", "Zn 32 (4 O) 3.19 14.5 -17.4 -17.6 -18.1 0.91", "O 136 (InGaZn) 3.22 5.39 6.22 5.89 6.37 0.63", "O 132 (GaZn3) 3.27 2.41 -1.81 -1.73 -1.89 0.81", "O 97 (InGaZn2) 3.39 2.58 -1.78 -1.74 -1.86 0.26", "O 115 (Zn4) 3.40 -2.39 -2.44 -2.36 -2.48 0.63", "Ga 13 (4 O) 3.40 9.1 15.8 15.9 16.5 0.33", "Zn 29 (4 O) 3.48 16.1 12.0 12.2 12.2 0.89", "O 78 (GaZn3) 3.63 -3.83 -3.78 -3.58 -3.92 0.95", "O 142 (In2Zn2) 3.69 -1.75 -1.87 -1.84 -1.93 0.24", "Ga 15 (4 O) 3.79 19.8 18.3 18.2 18.9 0.83", "Ga 17 (5 O, was 4 O) 3.80 26.2 15.6 15.7 16.0 0.49", "O 129 (Ga2Zn) 3.84 4.66 4.54 4.18 4.77 0.46", "Ga 22 (4 O) 3.85 6.4 5.3 5.2 5.4 0.62"]}, "run_times": ["r²SCAN ground state, with core levels and field gradients, in VASP, 2 runs (154 to 155 atoms): 494 to 688 s each on 16 vCPUs (AMD EPYC).", "LAK ground state, with core levels and field gradients, in VASP (155 atoms): 525 s on 16 vCPUs (AMD EPYC).", "HSE06 ground state, with core levels and field gradients, in VASP (155 atoms): 2,169 s on 16 vCPUs (AMD EPYC)."]}